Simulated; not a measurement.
{"formula": "C28H28N2NiO2S4", "space_group": "P-1", "property": "orbital make-up of the electronic states", "method": {"name": "r²SCAN+rVV10, with Löwdin's projections of the states", "program": "our DFT code", "known_error": "In our tests on 61 crystals, our DFT code and VASP agreed within 0.05 eV on a centre and 1 point on a share nine times in ten, but another choice of orbitals often changes a share by 10 to 60% of itself, and typically moves a centre by 0.1 eV, or by 0.3 for an early metal's d and 0.7 for a metal's p."}, "notes": ["Our DFT code projects the states on free atoms' orbitals, made orthogonal by Löwdin's method, and our own script averages over energy, so counts and shares are approximate.", "A shell's centre is the mean energy of the middle 80% of its filled states, over all its element's atoms, and its marks are the means around their 10% and 90% points. Its count includes its share of the bonds, so a formally empty shell has one too.", "Energies are from the valence-band top, and states are counted down to −12 eV. A shell may have gaps between its marks, so its centre is a mean and needn't be a level. Weight in a distant band can pull a mark far out, and the centre too.", "The shares of the highest filled and the lowest empty state are means over any states that are degenerate with them. Those within 0.3 eV can differ, since a flatter band nearby can outweigh that state.", "The rest of the states lies in shells that aren't named, such as most elements' outer s, or in no orbital, as between the atoms. Most metals' empty p shells aren't projected on, so their neighbours' counts and shares take in part of that weight.", "The remaining notes are on the crystal's structure and ground state.", "Without a U, the gap in r²SCAN+rVV10 of a compound with moments on an open d shell can be several times too narrow.", "r²SCAN+rVV10 can choose the wrong magnetic order, or give one to a crystal that really has none."], "caution": "Some of these results are doubtful; see the notes after them.", "values": {"filled_shells": {"N 2p": {"electrons_per_atom": 3.4, "centre_eV": -5.65, "lower_mark_eV": -9.7, "upper_mark_eV": -2.8}, "H 1s": {"electrons_per_atom": 0.7, "centre_eV": -6.61, "lower_mark_eV": -10.2, "upper_mark_eV": -4.0}, "Ni 3d": {"electrons_per_atom": 8.4, "centre_eV": -2.08, "lower_mark_eV": -4.3, "upper_mark_eV": -0.8}, "C 2p": {"electrons_per_atom": 2.7, "centre_eV": -5.87, "lower_mark_eV": -9.9, "upper_mark_eV": -2.4}, "O 2p": {"electrons_per_atom": 4.1, "centre_eV": -6.21, "lower_mark_eV": -10.2, "upper_mark_eV": -2.6}, "S 3p": {"electrons_per_atom": 4.3, "centre_eV": -2.77, "lower_mark_eV": -6.6, "upper_mark_eV": -0.9}}, "shares_within_0.3_eV_of_the_valence_band_top_percent": {"S 3p": 74, "Ni 3d": 21, "C 2p": 2, "the rest": 3}, "shares_within_0.3_eV_of_the_conduction_band_bottom_percent": {"C 2p": 46, "Ni 3d": 16, "N 2p": 15, "S 3p": 13, "H 1s": 2, "O 2p": 2, "the rest": 6}, "shares_of_the_highest_filled_state_percent": {"S 3p": 74, "Ni 3d": 20, "C 2p": 2, "N 2p": 1, "O 2p": 1, "the rest": 2}, "shares_of_the_lowest_empty_state_percent": {"C 2p": 59, "N 2p": 22, "S 3p": 7, "H 1s": 2, "O 2p": 2, "Ni 3d": 1, "the rest": 8}, "other_spins_edge_below_the_valence_band_top_eV": 0.8, "other_spins_edge_above_the_conduction_band_bottom_eV": 0.03, "top_and_bottom_have_opposite_spins": false}, "structure": {"cell": {"a": 6.436, "b": 9.487, "c": 11.658, "alpha": 71.29, "beta": 87.17, "gamma": 79.88}, "sites": [["N", "2i", 0.0206, 0.7727, 0.0934], ["H", "2i", 0.0545, 0.3446, 0.2538], ["H", "2i", 0.0311, 0.2321, 0.5972], ["H", "2i", 0.1422, 0.1219, 0.4335], ["H", "2i", 0.2325, 0.606, 0.9466], ["H", "2i", 0.2574, 0.2334, 0.984], ["H", "2i", 0.298, 0.7591, 0.1802], ["H", "2i", 0.278, 0.3542, 0.6747], ["H", "2i", 0.3272, 0.4824, 0.2916], ["H", "2i", 0.2534, 0.7438, 0.5764], ["H", "2i", 0.3578, 0.5976, 0.8112], ["H", "2i", 0.4212, 0.4456, 0.9467], ["H", "2i", 0.362, 0.6363, 0.4124], ["H", "2i", 0.4235, 0.1976, 0.2294], ["H", "2i", 0.4603, 0.0123, 0.3315], ["Ni", "1a", 0, 0, 0], ["C", "2i", 0.0445, 0.4651, 0.2093], ["C", "2i", 0.1233, 0.4553, 0.8692], ["C", "2i", 0.1284, 0.3011, 0.9236], ["C", "2i", 0.181, 0.695, 0.1689], ["C", "2i", 0.1969, 0.5414, 0.2296], ["C", "2i", 0.1867, 0.2399, 0.5579], ["C", "2i", 0.1921, 0.9278, 0.8019], ["C", "2i", 0.2488, 0.1779, 0.4661], ["C", "2i", 0.2934, 0.5297, 0.895], ["C", "2i", 0.3262, 0.3071, 0.6023], ["C", "2i", 0.4106, 0.7482, 0.5392], ["C", "2i", 0.4499, 0.1848, 0.416], ["C", "2i", 0.4723, 0.6882, 0.446], ["C", "2i", 0.495, 0.8766, 0.6869], ["O", "2i", 0.2713, 0.8891, 0.7066], ["S", "2i", 0.0736, 0.0473, 0.1866], ["S", "2i", 0.343, 0.9502, 0.9074]], "relaxed_in": "r²SCAN+rVV10", "starting_structure": "a measured one from the Crystallography Open Database"}, "ground_state": {"method": "r²SCAN+rVV10", "program": "our DFT code", "energy_above_hull_meV_per_atom": 183, "magnetic_order": "ferromagnetic", "kind_of_order_is_decided_in_this_method": false}, "notes_on_the_results": {"notes": ["What a shell has below the lowest energy that is counted, as in the 2s bands of N, O and F, is left out, so its count can be short. That limit may run through a band here, so the marks and centres of H 1s and O 2p may depend on it.", "The remaining notes are on the crystal's structure and ground state.", "Its volume ends 7% smaller than in the measured structure from which it began. The calculation leaves out thermal and zero-point expansion.", "The magnetic order is undecided, since the lowest states are too close to rank with confidence."]}, "run_times": {"this_property": ["Our DFT code, r²SCAN+rVV10 single point with density of states (65 atoms, 36 k-points, 315-point k-mesh for the density of states, spin-polarised): 13 min on 16 vCPUs (AMD EPYC)."]}}